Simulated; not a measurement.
{"formula": "CaGa2O4", "space_group": "P2_1/c", "property": "point defect", "of": {"defect": "Ca on Ga's site", "site": ["Ga", "4e", 0.3011, 0.0951, 0.8907]}, "method": {"name": "r²SCAN supercell at one k-point, searched from several starting structures in PBEsol, relaxed in VASP, given its energies by single points in our DFT code, corrected for its size, and set against HSE06's band edges", "program": "VASP 6.6.1 for the supercells' structures, with our DFT code for their energies, our DFT code for the band edges and the permittivity, and pydefect 0.10.1 for the correction", "known_error": "This sort of defect wasn't checked systematically, but donors' levels deeper than 0.1 eV were 0.4 eV from measured ones on average, and anion vacancies' 0.6 eV; formation energies were 0.5 eV off for Schottky and Frenkel pairs, nearly all in halides, and a like calculation of neutral oxygen vacancies was 0.8 eV off. All those tests but the oxygen vacancies' had VASP's energies for the supercells, and not our DFT code's. The cells weren't relaxed again in our DFT code, which would usually change the energies only slightly. A capture's relaxation and emission peak are more sensitive to that."}, "notes": ["This Ca has no valence electron left to give once the defect's charge is −1, so at +1 the further holes are on the host's atoms. Only the nearest neighbours are listed, so longer bonds may be left out. HSE06 often makes so wide a gap too narrow, by a few tenths of an eV or, in the widest, by over 2 eV, so levels may lie further from one edge or both than is given, and one just inside the true gap may be missed. The edges' error also passes into the formation energies of charged states, and of those with a shallow or localised carrier.", "The remaining notes are on the crystal's structure and ground state.", "The gap in r²SCAN is typically 20 to 30% too narrow, by our tests."], "caution": "Some of these results are doubtful; see the notes after them.", "structure": {"cell": {"a": 7.967, "b": 8.807, "c": 10.588, "beta": 94.86}, "sites": [["Ca", "4e", -0.0009, 0.2127, 0.1297], ["Ca", "4e", 0.4615, 0.236, 0.1468], ["Ga", "4e", 0.1749, 0.554, 0.1392], ["Ga", "4e", 0.2356, 0.059, 0.3698], ["Ga", "4e", 0.2898, 0.6096, 0.6177], ["Ga", "4e", 0.3011, 0.0951, 0.8907], ["O", "4e", 0.029, 0.5285, 0.825], ["O", "4e", 0.1362, 0.7426, 0.0702], ["O", "4e", 0.2085, 0.0703, 0.044], ["O", "4e", 0.2317, 0.2454, 0.2856], ["O", "4e", 0.2753, 0.0848, 0.5411], ["O", "4e", 0.2752, 0.587, 0.303], ["O", "4e", 0.3723, 0.5633, 0.7819], ["O", "4e", 0.4871, 0.6639, 0.5525]], "relaxed_in": "r²SCAN", "starting_structure": "a measured one from the Crystallography Open Database"}, "values": {"host_band_gap_eV": 4.88, "stable_charges": [1, -1], "transition_levels": [{"charges": "+1/-1", "above_valence_band_eV": 1.41, "below_conduction_band_eV": 3.47}], "formation_energy_with_fermi_level_at_valence_band_top_eV": {"+1": null, "0": 3.26, "-1": 4.57}, "formation_energy_with_fermi_level_in_mid_gap_eV": 2.13, "growth_for_these_energies": {"favours_the_defect": "most", "chemical_potentials_from_elements_at_0_K_eV": {"Ca": -5.62, "Ga": -3.59}, "in_equilibrium_with": ["O₂ gas at 1000 K and 1 bar", "solid CaGa₄O₇ from the Materials Project", "solid Ca₃Ga₄O₉ from the Materials Project"]}, "opposite_growth": {"chemical_potentials_from_elements_at_0_K_eV": {"Ca": -3.33, "Ga": -0.14}, "in_equilibrium_with": ["solid CaGa₄O₇ from the Materials Project", "solid Ca₃Ga₄O₉ from the Materials Project", "solid GaO from our own calculations"], "adds_to_formation_energy_eV": 1.15}, "capture_of_a_carrier": {"charge_before": 0, "captures": "electron", "zero_phonon_line_eV": 3.57, "relaxation_energy_eV": 1.46, "mean_phonon_energy_meV": 50, "huang_rhys_factor": null, "classical_barrier_to_nonradiative_capture_eV": null, "emission_peak_if_radiative_eV": 2.11, "emission_width_at_300_K_eV": 0.74}}, "ground_state": {"method": "r²SCAN", "program": "our DFT code", "energy_above_hull_meV_per_atom": 1, "magnetic_order": "none"}, "notes_on_the_results": {"notes": ["Charges from +1 to −1 were calculated, in a supercell of 112 atoms whose images lie 11.9 Å apart. There, at one mean-value k-point, away from Γ, VASP relaxed 14 defect structures with PBEsol, and then, with r²SCAN, the best at each charge that the defect held. A relaxation stops, often at its first step in the second functional, once it is predicted to gain under 4 meV more in the first or 8 meV in the second, and that gain is counted. One that runs out of steps may have up to 50 meV left. The size correction (after Kumagai and Oba) uses a static permittivity of 9.2 to 11.5 by axis. Of three sites it is on the one that is lowest at a charge of −1, by 0.04 and 0.08 eV in PBEsol. Its other charges were started only there, and on another site its levels may differ. Of the four sites that Ga has, only three were calculated.", "Aligned by the mean electrostatic potential, HSE06's valence-band top lies 0.77 eV below r²SCAN's, and its conduction-band bottom 0.35 eV above r²SCAN's, whose gap is 3.76 eV with the supercell's settings. Unless it is said below, a deep level stays put while those edges move, so its depth changes by that edge's shift.", "The formation energies and levels are from single points in our DFT code with r²SCAN, at the same k-point, on the structures that VASP relaxed: the perfect cell's and the defect's at charges of +1, 0 and −1. The elements' energies are our DFT code's too, as the chemical potentials are. The structures, the spins, the orbitals that decide which states count and the relaxation that follows a capture are VASP's. So are r²SCAN's own gap and band edges above.", "The level (+1/−1) takes more than one electron at once (negative U), and there the charge 0 lies 0.10 eV higher.", "At a charge of −1, it has 5 O at 2.21 to 2.60 Å, where Ga had 4 O at 1.85 Å, and lies 0.3 Å off the site. At a charge of +1, it has 5 O at 2.18 to 2.42 Å, where Ga had 4 O at 1.85 Å, and lies 0.5 Å off the site, and one O atom has moved 1.3 Å off its site, and two O have formed a bond of 1.49 Å.", "These energies put the crystal 1 meV per atom above its competing phases of other formulas, which is within the functional's error, so it is taken as level with them, which narrows the chemical potentials' range or fixes them.", "At a charge of 0 the defect can capture an electron from the conduction-band bottom, which frees 3.57 eV. The atoms then move, by 4.4 amu^½ Å in mass-weighted distance, and give 1.46 eV to phonons, so the emission peaks at 2.11 eV. Of that relaxation, 0.32 eV is the correction for the cell's size, mostly for the ions' polarisation beyond it. The motion and its forces are only those within the cell. By the forces that set off that motion, the phonons' mean energy is 50 meV. That makes the band 0.64 eV wide at half its height in the cold, and 0.74 eV at 300 K. The classical barrier to capture and the Huang–Rhys factor are too sensitive to the small forces that were left on the initial structure to be given. Any error in HSE06's gap passes into these energies. This capture is at the level (0/−1), 1.31 eV above the valence-band top and 3.57 eV below the conduction-band bottom. That isn't among the levels above, since the state at a charge of 0 misses being stable by 0.10 eV where it comes nearest. In that state, with one unpaired electron and 87% of the atoms' spin on two O, it has 5 O at 2.19 to 2.46 Å, where Ga had 4 O at 1.85 Å, and lies 0.4 Å off the site, and one O atom has moved 0.8 Å away from the defect's site. Stiff modes rule the phonons' mean energy, so a Huang–Rhys factor made from it would be a lower bound. In our tests in GaN, this method's emission peaks were 0.15 to 0.9 eV too low.", "O₂ is taken as no richer than at 1000 K and 1 bar, and all else is at 0 K. With the Fermi level less than 0.31 eV below the conduction-band bottom its energy is below zero, so it would form until it had pushed the Fermi level back. The supercell's shape and volume were held, and the strain around this Ca reaches its images, so the formation energies may be too high or too low.", "Another form of this crystal is 3 meV per atom lower, so this one may be unstable to a distortion that this supercell can't hold.", "With two or more holes, this defect may have a lower structure than the search found, since two O atoms can then bond, and not every pair was tried. So the values that this is likeliest to change aren't given, and the others are for the structures that were found."]}, "run_times": {"this_property": ["Our DFT code, r²SCAN single point (56 atoms, 18 k-points): 14 s on 16 vCPUs (AMD EPYC).", "Our DFT code, r²SCAN single point, 4 runs (112 atoms, 1 k-point): from 40 s to 56 s (spin-polarised) on 4 vCPUs (Intel Xeon), summing to 3.0 min.", "Our DFT code, HSE06 single point (56 atoms, 8 k-points): 2.6 min on 32 vCPUs (AMD EPYC).", "Our DFT code, r²SCAN single point with band energies (56 atoms, 36 k-points, bands at 4 k-points): 22 s on 16 vCPUs (AMD EPYC).", "Our DFT code, r²SCAN DFPT Γ-point phonons, permittivity and Born charges with their ground state (56 atoms, 18 k-points, further k-points of its own for the field's response): 12 min on 16 vCPUs (AMD EPYC).", "pydefect, finite-size charge corrections, 15 runs: 2 to 3 s each on 4 vCPUs (AMD EPYC), summing to 38 s.", "Its runs, timed or not, include those on the perfect crystal, and any on an element, but not those behind its hull of competing phases."]}}